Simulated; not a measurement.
{"formula": "Ti2NbIn", "space_group": "P4/mmm", "property": "optical response and colour of a metal", "method": {"name": "r²SCAN", "program": "dft", "known_error": "In our tests on 21 metals, its reflectance near 633 nm missed the measured one by 4 percentage points in the median, but by 19 to 28 in copper, TiN and AuAl₂, and in an earlier test by 38 in VN."}, "notes": ["The spectrum is that of independent particles, without local fields or spin–orbit coupling. The free electrons' damping isn't calculated, but taken as 0.1 eV. The transitions between bands are smeared by 0.1 eV, and their lifetimes, which would smooth peaks and dips, are left out.", "A reflectance is a flat surface's at normal incidence, and the colour is that of its mirror reflection in daylight. They and ε are means over polarisations. The film is free-standing and has that mean ε, and the sunlight is AM1.5G. The sphere is far smaller than the wavelength, and a value for a range is a mean over photon energy. The dip is the lowest clear local minimum from 390 to 750 nm, and its place is only rough.", "These are the figures of the magnetic order that is given, and can change much with that order. The plasma energy and colour can be far off if the moments are false.", "The lowest plasmon is taken as the first energy at which ε₁ rises through zero with an ε₂ under 2, or under 5 if that zero is sharp. The strongest peak of energy loss can lie far higher. Over 8 eV ε₁ often grazes zero, so the plasmon can be many eV wide, and another zero could have counted. Its energy hasn't been tested against measurement."], "caution": "The crystal's structure or ground state is in some doubt; see the notes after the results.", "values": {"unscreened_plasma_energy_of_free_electrons_eV": 3.89, "least_unscreened_plasma_energy_over_polarisations_eV": 2.97, "polarisation_of_plasmon_and_onset": "across c", "lowest_plasmon_eV": 17.11, "interband_onset_eV": null, "reflectance_percent": {"450 nm": 50, "550 nm": 54, "633 nm": 54, "650 nm": 54}, "permittivity_at_633_nm": {"ε1": 6.0, "ε2": 26}, "dip_in_reflectance": {"wavelength_nm": 720, "reflectance_percent": 51}, "interband_ε2": {"0.5 eV": 49, "0.75 eV": 32, "1 eV": 32, "1.25 eV": 21, "1.5 eV": 22, "2 eV": 25, "3 eV": 18, "5 eV": 13}, "colour_CIELAB": {"L*": 78, "a*": 0, "b*": 4, "C*": 4}, "sunlight_absorbed_by_an_opaque_piece_percent": 44, "daylight_through_a_10_nm_film_percent": 20, "width_of_hyperbolic_range_eV": 0.0, "absorption_of_a_small_sphere_in_water_um2_per_um3": {"400 to 700 nm": 12, "700 to 1350 nm": 5.2}, "mean_interband_ε2_from_800_to_2500_nm": 29}, "structure": {"cell": {"a": 3.361, "c": 6.491}, "sites": [["Ti", "2g", 0, 0, 0.2271], ["Nb", "1c", 0.5, 0.5, 0], ["In", "1d", 0.5, 0.5, 0.5]], "relaxed_in": "r²SCAN", "starting_structure": "a calculated one from the Open Quantum Materials Database"}, "ground_state": {"method": "r²SCAN", "program": "dft", "energy_above_hull_meV_per_atom": 0, "magnetic_order": "antiferromagnetic", "kind_of_order_is_decided_in_this_method": false}, "notes_on_the_results": {"notes": ["The free electrons' plasma energy is 3.89 eV (4.3 across c and 3.0 along c). The plasmon is given for light polarised across c, where the crystal conducts best. That polarisation's ε₁ first rises through zero at 1.45 eV, but with an ε₂ of 19 that is too damped to count as a plasmon. The lowest zero that is sharp, or has little loss, is the plasmon at 17.11 eV.", "For light polarised across c, the ε₂ of the transitions between bands is already over 1 at 0.3 eV, the lowest energy that is looked at, so no onset is given. A clear window, in which it stays under 1 just above the plasmon, is looked for only where the plasmon lies under 5 eV.", "At 633 nm, depending on the polarisation, it reflects 53% across c and 58% along c, a contrast of 5 points.", "The absorption of a small sphere of it in water has no strong, clear peak between 0.5 and 5 eV, but rises to 40 μm² per μm³ by 5 eV. The sphere's plasmon needs ε₁ near −3.5 and a small ε₂.", "From 0.78 eV to 1.44 eV, ε₁ is negative for one polarisation and positive for another, and that is the widest of several such stretches. But to count as hyperbolic it has to be larger in size than ε₂ in both, and no such range is 0.05 eV wide. Within that stretch it comes nearest at 1.12 eV, where ε is −13 + 29i across c and 16 + 18i along c.", "The remaining notes are on the crystal's structure and ground state.", "The magnetic order is undecided, since the lowest states are too close to rank with confidence. DFT often gives a metal weak moments that the real one lacks, so this one's may not be real."]}, "run_times": {"this_property": ["r²SCAN single point with independent-particle optics (8 atoms, 1,372 k-points, 74 empty bands, spin-polarised): 12 min on 16 vCPUs (AMD EPYC)."]}}